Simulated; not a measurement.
{"formula": "Na2MnGe2Se6", "space_group": "I4/mcm", "property": "relaxed structure and ground state", "method": {"name": "r²SCAN", "program": "ABINIT 10.8.3", "in_general": "The crystal is relaxed with density functional theory in ABINIT, a plane-wave PAW code, using r²SCAN, a meta-GGA functional, with spin. DFT starts from a learned potential's guess (PET-MAD or PET-OMat) where that lies near the starting structure, and from the starting structure too where the guess goes far. A few collinear magnetic orders are tried wherever a moment survives, and the relaxation keeps the starting symmetry unless such an order lowers it. All this is at 0 K, for perfectly ordered crystals, without zero-point energy, spin–orbit coupling, a Hubbard U or long-range dispersion forces. ABINIT's PAW files are the JTH set, which was made with PBE."}, "caution": "Some of these results are doubtful; see the notes after them.", "structure": {"cell": {"a": 7.871, "c": 19.107}, "sites": [["Na", "8f", 0, 0, 0.1155], ["Mn", "4b", 0, 0.5, 0.25], ["Ge", "8g", 0, 0.5, 0.0842], ["Se", "8h", 0.1615, 0.6615, 0], ["Se", "16l", 0.1682, 0.6682, 0.3415]], "relaxed_in": "r²SCAN", "starting_structure": "a measured one from the Crystallography Open Database", "before_relaxation": {"space_group": "I4/mcm", "cell": {"a": 7.772, "c": 19.077}, "sites": [["Na", "8f", 0, 0, 0.113], ["Mn", "4b", 0, 0.5, 0.25], ["Ge", "8g", 0, 0.5, 0.0842], ["Se", "8h", 0.1624, 0.6624, 0], ["Se", "16l", 0.1705, 0.6705, 0.3423]]}}, "values": {"volume_Å3_per_atom": 26.91, "density_g_per_cm3": 4.04, "formation_energy_eV_per_atom": -0.754, "band_gap_eV": 1.59, "least_direct_gap_eV": 1.62, "magnetic_order": "antiferromagnetic", "net_spin_moment_μB_per_formula_unit": 0.0, "largest_atomic_spin_moment_μB": 4.31}, "measured": ["Measured at 153 K: a = 7.772 Å and c = 19.077 Å (Zhou et al., Journal of Materials Chemistry C, 2016; COD 7235124). The relaxed volume is 2.7% larger. In the measured cell, the relaxed fractional coordinates put every atom within 0.05 Å of its measured place."], "notes_on_the_results": {"notes": ["Relaxed Na₂MnGe₂Se₆: space group I4/mcm, 22 atoms in the primitive cell, 26.91 Å³ per atom, 4.04 g/cm³", "Neighbours: Na has 8 Se (4 at 3.04 and 4 at 3.69 Å). Mn has 4 Se at 2.56 Å [MnSe₄ tetrahedron, angles 94 to 118°]. Ge has 4 Se (2 at 2.35 and 2 at 2.41 Å) [GeSe₄ tetrahedron, angles 96 to 114°]. Se1 has 2 Ge at 2.41 Å (84° apart) and 4 Na at 3.69 Å. Se2 has 1 Ge at 2.35 Å, 1 Mn at 2.56 Å (Ge–Se–Mn 80°) and 2 Na at 3.04 Å. The shortest Mn–Ge distance is 3.17 Å, Ge–Ge 3.22 Å and Na–Ge 3.98 Å.", "DFT ends in this structure both from the starting structure and from a learned potential's guess.", "Formation energy: −0.754 eV per atom, from bcc Na (space group Im-3m), antiferromagnetic δ-Mn (space group Im-3m, lower in r²SCAN than its usual form), Ge (space group Fd-3m) and trigonal Se (space group P3_121).", "Magnetism: antiferromagnetic, with no net moment. Spins are opposed in all of the Mn–Mn pairs at 5.57 Å and in none at 7.87 Å. The spins form alternating (100) layers, 3.9 Å apart. The moments within atomic spheres, whose radii are about 0.4 of each atom's shortest bond and so grow with it, are Mn ±4.31 μB.", "This is the lowest state found from six collinear starts (one more did not converge). On the structure relaxed from parallel spins, rougher runs with fewer k-points give the states these energies in meV per Mn, by the share of Mn–Mn pairs that are opposed: half at 5.57 Å and half at 9.56 Å, −82; this order (all at 5.57 Å and none at 9.56 Å), −71; none at 5.57 Å and all at 9.56 Å, −69; half at 5.57 Å and all at 9.56 Å, −12.7; parallel, 0. With each relaxed and with the full k-points, this state lies 8.0 meV per Mn below parallel spins. The order that is lowest in the list was relaxed too, and ended clearly higher. The list leaves out further states, from −3.4 up.", "The list's differences are far larger than the final runs', so its states probably have other fillings of the orbitals, and those differences aren't couplings of the spins.", "Band gap (r²SCAN): 1.59 eV, indirect. The least direct gap is 1.62 eV. That is in the zone of the magnetic cell, which is twice as large as the crystal's primitive cell and folds its bands."]}, "run_times": {"this_calculation": ["ABINIT, r²SCAN single point, 15 runs (spin-polarised): from 8.4 min to 2.8 h (both of those: 22 atoms, 9 k-points, light settings) on 16 vCPUs (AMD EPYC), summing to 18 h.", "The learned potential PET-OMat, finite-difference Hessian to precondition DFT's relaxation, 4 runs: from 7 s (22 atoms) to 19 s (44 atoms) on 4 vCPUs (AMD EPYC), summing to 47 s.", "ABINIT, r²SCAN relaxation, 5 runs (9 k-points, spin-polarised): from 54 min (22 atoms, 4 steps) to 4.8 h (44 atoms, 4 steps) on 16 vCPUs (AMD EPYC), summing to 12 h.", "ABINIT, r²SCAN single point, unfinished (44 atoms, 8 k-points, spin-polarised, light settings): 8.0 h on 16 vCPUs (AMD EPYC).", "ABINIT, r²SCAN single point with band energies (44 atoms, 16 k-points, bands at 36 k-points, spin-polarised): 2.0 h on 16 vCPUs (AMD EPYC).", "Together these used 636 vCPU-hours."]}}